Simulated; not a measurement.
{"formula": "CuAlS2", "space_group": "I-42d", "property": "the elastic constants, and the bulk, shear and Young's moduli", "method": {"name": "small strains, starting from the crystal as relaxed in BEEF-vdW", "program": "VASP 6.6.1", "run_in": "BEEF-vdW", "as_run": ["VASP strained the relaxed crystal, in BEEF-vdW."], "in_general": "The cell is strained slightly along each independent direction, its atoms are relaxed, and the elastic constants are read from the stresses, in the ground state's own method and magnetic order. The moduli are Hill's means for a dense polycrystal at 0 K. They say how a perfect crystal gives at first, and nothing of when it yields or breaks. Our DFT code, VASP or ABINIT gives the forces and stresses, and our own scripts fit the constants to them. Outside our DFT code they also relax the atoms, and they correct VASP's stress for its cutoff."}, "notes": ["VASP strained the relaxed crystal, in BEEF-vdW."], "structure": {"cell": {"a": 5.374, "c": 10.57}, "sites": [["Cu", "4a", 0, 0, 0], ["Al", "4b", 0, 0, 0.5], ["S", "8d", 0.2616, 0.25, 0.125]], "relaxed_in": "BEEF-vdW", "starting_structure": "a measured one from the Crystallography Open Database"}, "values": {"bulk_modulus_in_GPa": 75, "shear_modulus_in_GPa": 35, "Young's_modulus_in_GPa": 90}, "notes_on_the_results": {"notes": ["Elastic constants in GPa (atoms relaxed under strains of about 1%, x along a and y in the plane of a and b): C₁₁ = 102, C₁₂ = 57.9, C₁₃ = 61.9, C₃₃ = 108, C₄₄ = 47.7, C₆₆ = 47.1.", "A polycrystal, by Hill's mean: bulk modulus 74.9 GPa, shear modulus 34.6 GPa, Young's modulus 89.9 GPa, Poisson's ratio 0.30."]}, "run_times": {"this_calculation": ["The learned potential PET-OMat, finite-difference Hessian to precondition DFT's relaxation, 5 runs (8 atoms): 8 to 10 s each on 4 vCPUs (AMD EPYC), summing to 44 s.", "VASP, BEEF-vdW relaxation in a fixed cell for the elastic constants, 5 runs (8 atoms, 147 k-points): from 37 s to 2.7 min (both of those: 2 steps) on 16 vCPUs, summing to 8.8 min.", "Together these used 2.4 vCPU-hours."]}}